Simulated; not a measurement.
{"material": "amorphous SiO₂/largely crystalline HfO₂ with an oxide layer of 50% Nb and 50% Tl", "family": "dipole layers between amorphous silica and largely crystalline hafnia", "design": {"dopant": "Nb", "codopant": "Tl", "share": 50}, "added_cations_1e14_per_cm2": {"Nb": 3.63, "Tl": 3.63}, "method": "Learned potentials made this structure. NEP89 quenched the two films, and PET-MAD relaxed them, and then, with every mass set to 25 u, melted the middle of the stack at 5000 K, held it at 3200 K for 4.5 ps, cooled it to 1400 K in 9 ps and then to 100 K, and relaxed it. r²SCAN at 500 eV (PAW, Γ point, dipole correction) then relaxed it for up to 12 steps, towards 0.12 eV/Å. Atoms tagged 0 stayed where the potentials put them, and those tagged 2 moved as one body. The undoped stacks' and crystalline oxides' values were calculated beforehand in the DFT code, with the same PAW files. A threshold shift is the vacuum step of a blank, which is the same stack with a layer of HfO₂, less this stack's.", "check_against_measurements": "This method missed its check: for six elements, differences between mean shifts were 0.32 V off, where 0.25 was allowed and predicting no change gives 0.44. That supports a large change's direction, and not its size. The other quantities are unchecked. No measured shift was compared for Nb. No measured shift was compared for Tl.", "limits": "There is no silicon channel, gate metal or fixed charge, and the layer was put at the interface by hand. The potentials have no explicit long-range electrostatics. PET-MAD's energies favour large dipoles more than r²SCAN's do, so it probably exaggerates differences between layers. The slab's free faces can set its gap. The melt's height is fixed by an assumed volume for each oxide, which the added thickness mostly repeats.", "note": "This is one small glass. Its step scatters from glass to glass by 0.6 to 1.2 V, depending on the layer, so only the mean of many is a prediction. A state's shares are as the DFT code divides it among the atoms, and another division would give other shares.", "zero_of_the_shifts": "The blank only adds HfO₂ to HfO₂, which should shift nothing, yet its vacuum step lies 0.26 ± 0.05 V from that of the stack with no layer, for an unknown cause. So the zero of these shifts is unsure by about that much, and those from the blank were mostly more negative than the measured ones.", "threshold_shift_of_all_cells_V": {"mean": -0.577, "standard_error": 0.077, "cells": 125, "mean_from_the_stack_with_no_layer": -0.313}, "r2SCAN": {"vacuum_step_hafnia_less_silica_eV": -1.233, "slab_gap_eV": 2.792, "highest_filled_state_shares": {"O": 0.49, "Si": 0.02, "Hf": 0.02, "Nb": 0.01, "Tl": 0.46}, "lowest_empty_state_shares": {"O": 0.31, "Si": 0.0, "Hf": 0.05, "Nb": 0.62, "Tl": 0.01}, "threshold_shift_V": -0.558, "largest_force_left_eV_per_angstrom": 0.061, "dopants": {"Nb": {"effective_coordination_number": 4.86, "oxygen_bond_angstrom": 1.934, "share_of_its_oxygens_on_Si": 0.1, "share_of_its_oxygens_on_Hf": 0.81}, "Tl": {"effective_coordination_number": 3.35, "oxygen_bond_angstrom": 2.608, "share_of_its_oxygens_on_Si": 0.15, "share_of_its_oxygens_on_Hf": 0.69}}, "Si_O_Si_bridges": 46, "oxygens_on_one_Si": 4, "O_O_bonds": 0}, "structure_from_the_learned_potentials": {"cell_angstrom": [10.5, 10.5, 30.0], "elements": "O O Si O Si O Si O O O O Si O Si O O Si O O O O O O Si O O O O Si O O O Si Si Si O O Si O O Si O Si O O Si Si O O Si O Si Si O Si Si O O O O O O O O O O O Si O O Si Si Hf O O Hf O Hf Hf O O O O O O Hf O Hf O O O O O Hf Hf O Hf Hf O O Hf Hf O O Hf Hf Hf O O Hf O Hf O O O O O O Hf Hf O O O Hf O Hf O O O O O O O O O O O O Hf O O O Hf Hf O O O Nb Nb Tl O O O Tl Tl O Nb O O O O O Tl Nb", "tags": "11100011000100101010111111001111011110100100110001010000101110011011010122222211221222221121222212211121121121211122221212121121112111112112112111111111111111111111", "positions_angstrom": [[7.073, 2.566, 10.468], [3.416, 5.631, 10.124], [0.515, 6.174, 11.096], [10.055, 2.446, 9.251], [4.059, 4.326, 6.301], [10.076, 6.903, 8.093], [3.304, 6.2, 11.624], [4.47, 9.894, 12.224], [9.13, 8.247, 6.215], [6.52, 6.773, 8.056], [8.006, 0.011, 6.147], [4.34, 8.877, 10.937], [5.602, 4.932, 6.236], [1.937, 6.441, 5.994], [1.082, 7.312, 10.06], [5.473, 0.71, 6.884], [6.222, 5.533, 12.404], [7.048, 4.171, 8.288], [7.077, 6.922, 12.454], [9.766, 10.467, 8.0], [8.99, 0.192, 10.312], [5.654, 8.18, 10.286], [3.615, 9.55, 9.647], [3.404, 0.652, 9.686], [4.841, 3.549, 9.692], [9.714, 6.699, 11.884], [3.003, 5.303, 5.455], [2.064, 6.485, 7.619], [8.778, 0.015, 11.871], [7.275, 0.668, 12.129], [2.117, 3.381, 9.621], [4.566, 5.673, 12.511], [3.913, 1.186, 6.728], [8.34, 7.544, 11.657], [6.425, 3.872, 9.774], [9.904, 2.34, 16.155], [1.777, 5.833, 12.114], [9.46, 9.825, 6.51], [6.604, 5.035, 10.891], [7.665, 1.368, 8.341], [1.809, 9.397, 6.251], [8.096, 7.683, 10.045], [6.841, 5.403, 7.233], [6.835, 9.361, 8.26], [8.613, 8.988, 12.337], [0.595, 3.304, 10.188], [6.793, 7.977, 9.115], [0.389, 10.054, 5.726], [3.007, 0.001, 6.018], [3.487, 10.28, 13.531], [3.948, 2.685, 6.009], [3.441, 4.248, 9.324], [1.074, 7.456, 8.454], [0.328, 6.162, 5.688], [9.141, 1.09, 9.016], [9.542, 6.713, 6.566], [2.796, 9.066, 14.221], [3.537, 4.511, 7.782], [4.891, 1.085, 10.341], [5.426, 2.419, 12.529], [0.065, 4.824, 10.313], [3.166, 1.264, 8.173], [1.465, 8.93, 7.814], [0.711, 2.684, 11.688], [3.369, 7.776, 11.559], [2.218, 7.992, 5.489], [10.264, 0.462, 12.458], [6.12, 1.569, 11.332], [8.254, 5.712, 6.453], [2.004, 0.808, 10.545], [6.946, 0.243, 7.39], [1.207, 1.153, 11.958], [9.838, 8.831, 24.107], [2.834, 2.334, 22.538], [8.083, 4.738, 24.534], [8.086, 0.923, 23.019], [9.832, 2.336, 22.536], [4.585, 0.923, 23.022], [6.253, 5.244, 15.719], [8.08, 3.714, 20.8], [2.834, 7.581, 22.522], [1.086, 9.975, 24.539], [4.732, 5.7, 16.926], [8.089, 9.98, 24.54], [9.836, 5.054, 22.719], [6.336, 8.832, 24.111], [6.334, 10.308, 22.73], [1.088, 6.169, 23.002], [4.741, 3.639, 15.258], [9.958, 6.137, 18.961], [4.582, 9.979, 24.545], [1.116, 6.418, 20.889], [9.841, 7.582, 22.519], [2.836, 3.587, 24.12], [6.335, 3.59, 24.115], [8.084, 2.294, 24.491], [2.689, 2.501, 20.414], [9.834, 3.588, 24.118], [9.837, 10.308, 22.723], [1.03, 0.199, 16.999], [6.227, 8.055, 20.499], [8.215, 2.557, 17.136], [4.587, 2.292, 24.495], [7.07, 2.09, 15.45], [7.982, 5.114, 19.27], [1.086, 0.922, 23.018], [9.72, 2.5, 20.383], [1.236, 4.183, 17.607], [1.086, 7.533, 24.478], [9.915, 7.701, 20.411], [1.086, 4.732, 24.535], [6.539, 8.307, 17.154], [4.561, 9.018, 20.865], [2.676, 6.563, 18.852], [6.336, 5.055, 22.714], [8.089, 7.539, 24.473], [6.331, 2.334, 22.535], [2.838, 5.052, 22.721], [4.59, 5.528, 18.895], [8.086, 6.172, 23.0], [2.333, 0.886, 13.064], [4.587, 4.736, 24.536], [8.115, 6.42, 20.841], [2.836, 8.83, 24.11], [1.032, 1.181, 20.867], [1.054, 10.346, 19.114], [1.082, 2.289, 24.492], [4.658, 6.495, 20.729], [7.479, 4.439, 17.052], [6.488, 6.824, 18.738], [6.338, 7.585, 22.521], [6.384, 9.483, 19.005], [2.27, 2.395, 15.588], [3.222, 4.19, 19.524], [8.005, 9.788, 17.167], [0.879, 3.761, 20.391], [4.589, 7.538, 24.473], [4.567, 1.717, 20.705], [6.459, 2.42, 20.382], [2.836, 10.306, 22.726], [7.111, 1.582, 18.574], [8.18, 8.953, 20.578], [4.586, 6.171, 23.0], [2.883, 8.049, 20.413], [7.046, 7.008, 15.749], [2.758, 9.391, 18.874], [6.052, 4.169, 19.386], [8.221, 10.221, 19.04], [1.144, 2.108, 16.89], [2.412, 4.838, 15.066], [4.847, 8.872, 16.636], [9.888, 9.077, 18.824], [9.718, 1.118, 18.841], [2.633, 8.057, 16.29], [4.439, 0.539, 17.616], [9.214, 3.591, 18.65], [1.243, 5.228, 19.135], [8.062, 1.105, 20.858], [6.62, 4.711, 13.739], [2.093, 1.736, 18.662], [1.05, 8.954, 20.706], [4.518, 0.683, 14.496], [10.096, 9.542, 15.31], [5.534, 2.26, 14.42]]}, "structure_after_r2SCAN": {"cell_angstrom": [10.5, 10.5, 30.0], "elements": "O O Si O Si O Si O O O O Si O Si O O Si O O O O O O Si O O O O Si O O O Si Si Si O O Si O O Si O Si O O Si Si O O Si O Si Si O Si Si O O O O O O O O O O O Si O O Si Si Hf O O Hf O Hf Hf O O O O O O Hf O Hf O O O O O Hf Hf O Hf Hf O O Hf Hf O O Hf Hf Hf O O Hf O Hf O O O O O O Hf Hf O O O Hf O Hf O O O O O O O O O O O O Hf O O O Hf Hf O O O Nb Nb Tl O O O Tl Tl O Nb O O O O O Tl Nb", "tags": "11100011000100101010111111001111011110100100110001010000101110011011010122222211221222221121222212211121121121211122221212121121112111112112112111111111111111111111", "positions_angstrom": [[7.077, 2.544, 10.461], [3.447, 5.577, 10.14], [0.524, 6.162, 11.094], [10.055, 2.446, 9.251], [4.059, 4.326, 6.301], [10.076, 6.903, 8.093], [3.31, 6.159, 11.632], [4.416, 9.859, 12.192], [9.13, 8.247, 6.215], [6.52, 6.773, 8.056], [8.006, 0.011, 6.147], [4.315, 8.841, 10.909], [5.602, 4.932, 6.236], [1.937, 6.441, 5.994], [1.085, 7.302, 10.059], [5.473, 0.71, 6.884], [6.216, 5.48, 12.421], [7.048, 4.171, 8.288], [7.095, 6.859, 12.467], [9.766, 10.467, 8.0], [8.984, 0.18, 10.3], [5.652, 8.174, 10.278], [3.584, 9.5, 9.614], [3.41, 0.606, 9.664], [4.838, 3.477, 9.659], [9.721, 6.681, 11.886], [3.003, 5.303, 5.455], [2.064, 6.485, 7.619], [8.784, -0.012, 11.859], [7.277, 0.64, 12.116], [2.109, 3.364, 9.602], [4.567, 5.661, 12.536], [3.913, 1.186, 6.728], [8.337, 7.506, 11.657], [6.414, 3.843, 9.767], [9.726, 2.118, 16.121], [1.778, 5.8, 12.108], [9.46, 9.825, 6.51], [6.565, 4.998, 10.892], [7.665, 1.368, 8.341], [1.809, 9.397, 6.251], [8.091, 7.664, 10.047], [6.841, 5.403, 7.233], [6.835, 9.361, 8.26], [8.599, 8.961, 12.318], [0.597, 3.299, 10.185], [6.793, 7.977, 9.115], [0.389, 10.054, 5.726], [3.007, 0.001, 6.018], [3.418, 10.214, 13.494], [3.948, 2.685, 6.009], [3.447, 4.208, 9.32], [1.074, 7.456, 8.454], [0.328, 6.162, 5.688], [9.141, 1.09, 9.016], [9.542, 6.713, 6.566], [2.663, 9.015, 14.139], [3.537, 4.511, 7.782], [4.934, 0.992, 10.268], [5.364, 2.324, 12.461], [0.07, 4.819, 10.305], [3.166, 1.264, 8.173], [1.465, 8.93, 7.814], [0.715, 2.664, 11.677], [3.36, 7.732, 11.528], [2.218, 7.992, 5.489], [10.274, 0.428, 12.431], [6.124, 1.515, 11.284], [8.254, 5.712, 6.453], [2.017, 0.788, 10.527], [6.946, 0.243, 7.39], [1.21, 1.131, 11.937], [9.564, 8.588, 24.074], [2.56, 2.091, 22.506], [7.809, 4.495, 24.501], [7.813, 0.681, 22.986], [9.558, 2.093, 22.503], [4.311, 0.681, 22.989], [6.106, 5.011, 15.728], [7.819, 3.454, 20.764], [2.561, 7.339, 22.489], [0.812, 9.733, 24.506], [4.535, 5.416, 16.894], [7.815, 9.737, 24.507], [9.562, 4.812, 22.686], [6.063, 8.59, 24.078], [6.061, 10.066, 22.697], [0.814, 5.927, 22.969], [4.6, 3.479, 15.118], [9.715, 5.914, 18.934], [4.309, 9.737, 24.512], [0.86, 6.18, 20.858], [9.567, 7.339, 22.486], [2.563, 3.344, 24.087], [6.062, 3.348, 24.082], [7.81, 2.051, 24.458], [2.433, 2.253, 20.389], [9.56, 3.346, 24.085], [9.564, 10.066, 22.69], [0.818, -0.05, 16.952], [5.952, 7.81, 20.47], [8.065, 2.319, 17.153], [4.314, 2.049, 24.462], [6.967, 1.982, 15.417], [7.726, 4.858, 19.252], [0.812, 0.68, 22.985], [9.475, 2.248, 20.357], [1.024, 3.925, 17.576], [0.812, 7.291, 24.445], [9.646, 7.466, 20.376], [0.812, 4.489, 24.502], [6.294, 8.088, 17.133], [4.277, 8.758, 20.821], [2.401, 6.288, 18.801], [6.062, 4.813, 22.681], [7.815, 7.297, 24.44], [6.057, 2.092, 22.502], [2.564, 4.81, 22.688], [4.326, 5.27, 18.867], [7.813, 5.93, 22.967], [2.343, 0.893, 13.036], [4.314, 4.494, 24.503], [7.845, 6.182, 20.805], [2.562, 8.588, 24.077], [0.753, 0.934, 20.833], [0.803, 10.097, 19.073], [0.808, 2.046, 24.459], [4.384, 6.243, 20.695], [7.293, 4.209, 17.098], [6.199, 6.6, 18.716], [6.064, 7.342, 22.488], [6.118, 9.255, 18.982], [2.111, 2.176, 15.572], [2.971, 3.936, 19.518], [7.732, 9.59, 17.138], [0.634, 3.517, 20.385], [4.316, 7.296, 24.44], [4.304, 1.463, 20.677], [6.191, 2.174, 20.343], [2.562, 10.064, 22.693], [6.872, 1.366, 18.544], [7.914, 8.718, 20.557], [4.313, 5.928, 22.968], [2.6, 7.778, 20.37], [6.865, 6.782, 15.772], [2.48, 9.113, 18.829], [5.784, 3.926, 19.372], [7.958, 9.983, 19.025], [0.96, 1.865, 16.844], [2.276, 4.641, 15.11], [4.614, 8.638, 16.569], [9.614, 8.845, 18.789], [9.451, 0.895, 18.771], [2.389, 7.909, 16.159], [4.219, 0.309, 17.592], [9.034, 3.379, 18.656], [0.972, 4.96, 19.106], [7.804, 0.851, 20.818], [6.584, 4.604, 13.726], [1.843, 1.477, 18.647], [0.775, 8.717, 20.674], [4.471, 0.539, 14.495], [9.857, 9.25, 15.342], [5.464, 2.115, 14.346]]}, "run_times": ["melt and quench of 2 cells with the learned potential PET-MAD, 64 runs (164 atoms): 2,164 to 11,485 s each on 4 vCPUs (AMD EPYC, Intel Xeon).", "r²SCAN relaxation, 126 runs (164 atoms): 118 to 1,470 s each on 16 vCPUs (AMD EPYC, Intel Xeon).", "HSE06 single point, 4 runs (164 atoms): 446 to 1,003 s each on 16 vCPUs (AMD EPYC, Intel Xeon)."]}